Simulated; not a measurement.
{"material": "amorphous SiO₂/largely crystalline HfO₂ with an oxide layer of 75% Gd and 25% In", "family": "dipole layers between amorphous silica and largely crystalline hafnia", "design": {"dopant": "Gd", "codopant": "In", "share": 25}, "added_cations_1e14_per_cm2": {"Gd": 5.44, "In": 1.81}, "method": "Learned potentials made this structure. NEP89 quenched the two films, and PET-MAD relaxed them, and then, with every mass set to 25 u, melted the middle of the stack at 5000 K, held it at 3200 K for 4.5 ps, cooled it to 1400 K in 9 ps and then to 100 K, and relaxed it. r²SCAN in VASP at 420 eV (PAW, Γ point, dipole correction) then relaxed it for up to 12 steps, towards 0.12 eV/Å. Atoms tagged 0 stayed where the potentials put them, and those tagged 2 moved as one body. A threshold shift is the vacuum step of a blank, which is the same stack with a layer of HfO₂, less this stack's. The learned potential is poor for open 4f shells, so it melted Y in place of Gd, and only the DFT relaxation tells the two apart. There Gd is trivalent, with its 4f electrons held in the core, so their levels are left out of the gap. Our DFT code has no PAW file of Eu, Gd or Yb with 4f in the core, so VASP calculated these cells. The undoped ones are our DFT code's.", "check_against_measurements": "This method missed its check: for six elements, differences between mean shifts were 0.32 V off, where 0.25 was allowed and predicting no change gives 0.44. That supports a large change's direction, and not its size. The other quantities are unchecked. Measured with Gd alone, in other stacks: about −0.35 V from a cap of unknown dose, though +0.11 V without the gate's silicon overlayer (Caraveo-Frescas et al., Applied Physics Letters, 2012). No measured shift was compared for In.", "limits": "There is no silicon channel, gate metal or fixed charge, and the layer was put at the interface by hand. The potentials have no explicit long-range electrostatics. PET-MAD's energies favour large dipoles more than r²SCAN's do, so it probably exaggerates differences between layers. The slab's free faces can set its gap. The melt's height is fixed by an assumed volume for each oxide, which the added thickness mostly repeats.", "note": "This is one small glass. Its step scatters from glass to glass by 0.6 to 1.2 V, depending on the layer, so only the mean of many is a prediction. A state's shares are of its weight inside VASP's PAW spheres, and another division would give other shares.", "zero_of_the_shifts": "The blank only adds HfO₂ to HfO₂, which should shift nothing, yet its vacuum step lies 0.26 ± 0.05 V from that of the stack with no layer, for an unknown cause. So the zero of these shifts is unsure by about that much, and those from the blank were mostly more negative than the measured ones.", "threshold_shift_of_all_cells_V": {"mean": -0.324, "standard_error": 0.075, "cells": 127, "mean_from_the_stack_with_no_layer": -0.064}, "r2SCAN": {"vacuum_step_hafnia_less_silica_eV": -0.322, "slab_gap_eV": 3.33, "highest_filled_state_shares": {"O": 0.93, "Si": 0.0, "Hf": 0.07, "Gd": 0.0, "In": 0.0}, "lowest_empty_state_shares": {"O": 0.34, "Si": 0.02, "Hf": 0.13, "Gd": 0.16, "In": 0.35}, "threshold_shift_V": -0.644, "largest_force_left_eV_per_angstrom": 0.282, "dopants": {"Gd": {"effective_coordination_number": 5.43, "oxygen_bond_angstrom": 2.302, "share_of_its_oxygens_on_Si": 0.59, "share_of_its_oxygens_on_Hf": 0.44}, "In": {"effective_coordination_number": 5.26, "oxygen_bond_angstrom": 2.188, "share_of_its_oxygens_on_Si": 0.67, "share_of_its_oxygens_on_Hf": 0.33}}, "Si_O_Si_bridges": 39, "oxygens_on_one_Si": 18, "O_O_bonds": 0}, "HSE06_on_that_structure": {"slab_gap_eV": 4.315}, "structure_from_the_learned_potentials": {"cell_angstrom": [10.5, 10.5, 29.0], "elements": "O Si Si Si O O O Si O O O O O O O Si O O Si Si O O Si O O Si O O Si O Si O Si O Si O O O Si O O O O O Si Si O O O Si O O O O Si O O Si O O O O O Si O Si O Si Si Si O O O O Hf O O O Hf Hf O Hf O Hf Hf O O Hf O O O O Hf O O O O Hf Hf O O O Hf O O Hf O O O O Hf O Hf Hf O O Hf Hf Hf O O O O O O O O O Hf O O Hf Hf Hf Hf O O O O Hf O O O O O O Gd O Gd O O Gd O In Gd Gd Gd In O O O O O O", "tags": "00010101100101010011101101110001011110000001000010010101011110101100010112121211111222221212111212222222112122211212121121221211112122121122211111111111111111111111", "positions_angstrom": [[7.743, 0.365, 5.469], [9.655, 6.299, 8.088], [7.18, 1.645, 6.344], [8.127, 7.381, 10.626], [1.966, 5.513, 5.671], [2.816, 3.728, 9.69], [10.245, 7.582, 7.303], [2.568, 9.147, 10.183], [9.892, 0.505, 10.391], [6.762, 8.245, 5.275], [7.498, 1.3, 7.922], [0.891, 2.517, 10.938], [8.402, 5.485, 7.437], [0.959, 1.169, 13.708], [0.429, 5.288, 8.01], [6.005, 3.157, 14.086], [3.124, 0.401, 6.696], [3.268, 7.054, 7.434], [7.728, 8.654, 17.939], [1.373, 6.649, 11.861], [7.95, 6.285, 11.824], [9.973, 4.476, 5.718], [5.12, 7.602, 10.594], [4.159, 8.922, 10.377], [5.882, 6.712, 7.262], [9.152, 6.0, 12.942], [6.669, 7.779, 10.048], [7.285, 10.38, 10.023], [1.796, 0.036, 7.566], [5.55, 1.588, 6.145], [4.544, 6.226, 8.02], [1.782, 7.892, 10.875], [3.195, 3.532, 8.112], [9.158, 6.774, 9.542], [2.034, 3.753, 11.1], [5.627, 4.581, 13.387], [8.479, 6.688, 14.257], [1.057, 1.199, 8.46], [6.973, 10.341, 8.471], [4.412, 6.795, 5.135], [4.245, 4.676, 7.638], [9.366, 8.758, 5.284], [4.045, 2.17, 8.221], [5.12, 7.246, 12.125], [7.913, 9.271, 5.864], [8.308, 4.665, 6.04], [7.144, 5.593, 5.236], [2.264, 9.379, 8.611], [1.34, 5.216, 11.109], [2.872, 6.86, 5.856], [5.365, 10.351, 8.113], [4.561, 6.425, 9.613], [7.734, 9.245, 7.513], [2.775, 3.471, 12.543], [6.051, 6.814, 5.65], [2.001, 0.09, 10.789], [7.751, 3.126, 6.014], [8.564, 10.302, 10.994], [8.162, 7.123, 17.575], [9.215, 0.768, 14.744], [2.338, 6.538, 13.153], [1.903, 3.441, 7.1], [5.174, 3.357, 15.493], [0.908, 4.65, 6.577], [10.396, 6.929, 12.452], [0.27, 0.212, 14.868], [0.64, 10.018, 6.594], [0.274, 8.526, 6.103], [4.538, 0.976, 7.263], [0.878, 1.083, 10.101], [1.712, 7.989, 5.466], [8.785, 8.733, 11.265], [7.572, 2.734, 14.158], [2.136, 5.818, 22.043], [6.855, 2.359, 19.489], [10.109, 2.322, 21.837], [0.456, 9.114, 14.712], [2.137, 9.318, 22.046], [3.204, 2.762, 19.957], [1.922, 7.418, 18.405], [3.717, 1.128, 16.3], [5.09, 5.838, 19.612], [6.174, 5.532, 18.029], [3.602, 9.317, 23.444], [6.267, 0.574, 22.342], [7.382, 2.325, 22.044], [4.854, 5.823, 21.86], [6.267, 7.572, 22.342], [7.32, 3.063, 17.576], [4.897, 0.571, 23.816], [1.358, 3.622, 20.239], [7.713, 4.074, 23.86], [5.063, 9.309, 19.723], [8.667, 1.286, 19.091], [6.07, 4.061, 20.297], [7.379, 9.324, 22.047], [6.292, 9.024, 14.588], [3.602, 2.316, 23.444], [8.859, 2.322, 23.424], [10.152, 7.572, 23.791], [7.711, 0.575, 23.859], [10.108, 5.821, 21.837], [3.601, 5.817, 23.442], [4.854, 9.322, 21.86], [1.272, 6.846, 16.31], [10.224, 9.432, 19.763], [2.454, 7.566, 23.86], [9.489, 5.262, 16.468], [2.454, 4.067, 23.86], [4.898, 7.568, 23.817], [1.023, 0.567, 22.325], [2.531, 3.971, 15.793], [10.18, 2.633, 19.59], [1.022, 4.067, 22.322], [0.69, 0.704, 20.096], [2.454, 0.567, 23.865], [0.852, 4.663, 16.886], [8.859, 5.821, 23.424], [4.086, 3.028, 17.098], [0.83, 9.184, 18.048], [10.153, 4.069, 23.792], [6.056, 7.56, 20.253], [10.15, 0.572, 23.792], [4.898, 4.071, 23.818], [0.886, 7.813, 20.143], [4.855, 2.324, 21.861], [3.707, 4.381, 18.933], [3.245, 9.023, 16.874], [8.056, 4.928, 17.924], [8.361, 8.975, 19.386], [2.137, 2.316, 22.046], [2.266, 0.179, 17.675], [1.022, 7.568, 22.322], [8.858, 9.322, 23.424], [5.054, 9.864, 16.005], [7.381, 5.822, 22.045], [9.6, 4.475, 13.048], [6.182, 0.483, 20.224], [7.712, 7.572, 23.859], [6.267, 4.073, 22.343], [10.108, 9.322, 21.837], [4.985, 2.198, 18.685], [3.416, 10.333, 19.313], [1.233, 5.58, 18.509], [3.704, 9.896, 14.368], [5.324, 1.783, 13.435], [9.642, 7.578, 15.924], [8.662, 3.986, 19.622], [6.172, 6.868, 13.871], [3.748, 7.392, 19.168], [6.491, 0.755, 16.048], [9.552, 2.373, 13.07], [4.305, 6.657, 14.992], [3.539, 4.962, 14.029], [3.184, 1.438, 14.039], [2.56, 8.041, 14.857], [8.564, 1.338, 16.846], [7.042, 0.441, 14.018], [8.212, 0.675, 12.3], [6.099, 9.071, 17.841], [8.592, 9.491, 16.828], [0.79, 0.728, 16.307], [10.33, 3.033, 17.615], [2.421, 2.192, 18.235]]}, "structure_after_r2SCAN": {"cell_angstrom": [10.5, 10.5, 29.0], "elements": "O Si Si Si O O O Si O O O O O O O Si O O Si Si O O Si O O Si O O Si O Si O Si O Si O O O Si O O O O O Si Si O O O Si O O O O Si O O Si O O O O O Si O Si O Si Si Si O O O O Hf O O O Hf Hf O Hf O Hf Hf O O Hf O O O O Hf O O O O Hf Hf O O O Hf O O Hf O O O O Hf O Hf Hf O O Hf Hf Hf O O O O O O O O O Hf O O Hf Hf Hf Hf O O O O Hf O O O O O O Gd O Gd O O Gd O In Gd Gd Gd In O O O O O O", "tags": "00010101100101010011101101110001011110000001000010010101011110101100010112121211111222221212111212222222112122211212121121221211112122121122211111111111111111111111", "positions_angstrom": [[7.743, 0.365, 5.469], [9.655, 6.299, 8.088], [7.18, 1.645, 6.344], [8.154, 7.405, 10.617], [1.966, 5.513, 5.671], [2.852, 3.763, 9.682], [10.245, 7.582, 7.303], [2.607, 9.187, 10.18], [9.919, 0.585, 10.424], [6.762, 8.245, 5.275], [7.498, 1.3, 7.922], [0.926, 2.583, 10.896], [8.402, 5.485, 7.437], [1.039, 1.14, 13.425], [0.429, 5.288, 8.01], [6.038, 3.226, 13.989], [3.124, 0.401, 6.696], [3.268, 7.054, 7.434], [7.788, 8.771, 17.912], [1.425, 6.694, 11.864], [7.988, 6.341, 11.84], [9.973, 4.476, 5.718], [5.142, 7.629, 10.585], [4.201, 8.957, 10.343], [5.882, 6.712, 7.262], [9.219, 6.04, 12.929], [6.694, 7.802, 10.044], [7.314, 10.407, 10.012], [1.796, 0.036, 7.566], [5.55, 1.588, 6.145], [4.544, 6.226, 8.02], [1.837, 7.939, 10.883], [3.195, 3.532, 8.112], [9.167, 6.766, 9.537], [2.074, 3.813, 11.096], [5.691, 4.656, 13.295], [8.568, 6.69, 14.268], [1.057, 1.199, 8.46], [6.973, 10.341, 8.471], [4.412, 6.795, 5.135], [4.245, 4.676, 7.638], [9.366, 8.758, 5.284], [4.045, 2.17, 8.221], [5.133, 7.296, 12.118], [7.913, 9.271, 5.864], [8.308, 4.665, 6.04], [7.144, 5.593, 5.236], [2.264, 9.379, 8.611], [1.389, 5.278, 11.079], [2.872, 6.86, 5.856], [5.365, 10.351, 8.113], [4.582, 6.444, 9.608], [7.734, 9.245, 7.513], [2.807, 3.543, 12.535], [6.051, 6.814, 5.65], [2.052, 0.136, 10.759], [7.751, 3.126, 6.014], [8.598, 10.328, 10.978], [8.138, 7.224, 17.531], [9.399, 0.913, 14.724], [2.38, 6.575, 13.159], [1.903, 3.441, 7.1], [5.137, 3.445, 15.366], [0.908, 4.65, 6.577], [10.44, 6.988, 12.43], [0.416, 0.263, 14.681], [0.64, 10.018, 6.594], [0.274, 8.526, 6.103], [4.538, 0.976, 7.263], [0.918, 1.127, 10.108], [1.712, 7.989, 5.466], [8.841, 8.761, 11.204], [7.605, 2.788, 14.089], [2.182, 5.913, 21.952], [6.916, 2.453, 19.467], [10.155, 2.418, 21.745], [0.475, 9.15, 14.599], [2.183, 9.413, 21.954], [3.23, 2.738, 19.906], [1.979, 7.516, 18.354], [3.966, 1.207, 16.403], [5.105, 5.926, 19.559], [6.123, 5.619, 17.935], [3.649, 9.412, 23.352], [6.313, 0.669, 22.25], [7.428, 2.42, 21.952], [4.901, 5.918, 21.768], [6.313, 7.667, 22.25], [7.328, 3.207, 17.542], [4.944, 0.666, 23.724], [1.406, 3.67, 20.154], [7.759, 4.169, 23.769], [5.102, 9.414, 19.676], [8.716, 1.39, 19.038], [6.21, 4.202, 20.211], [7.426, 9.419, 21.955], [6.382, 9.094, 14.593], [3.649, 2.412, 23.352], [8.906, 2.417, 23.333], [10.198, 7.668, 23.699], [7.757, 0.67, 23.768], [10.154, 5.916, 21.745], [3.648, 5.912, 23.35], [4.9, 9.418, 21.769], [1.353, 6.941, 16.318], [10.299, 9.547, 19.685], [2.501, 7.662, 23.768], [9.561, 5.336, 16.555], [2.501, 4.162, 23.768], [4.944, 7.664, 23.725], [1.069, 0.662, 22.233], [2.6, 4.054, 15.812], [10.235, 2.71, 19.522], [1.069, 4.162, 22.23], [0.773, 0.81, 20.018], [2.5, 0.662, 23.773], [0.929, 4.715, 16.907], [8.906, 5.916, 23.332], [4.236, 3.157, 17.131], [0.925, 9.339, 17.978], [10.199, 4.164, 23.701], [6.092, 7.659, 20.172], [10.196, 0.667, 23.7], [4.944, 4.166, 23.726], [0.93, 7.92, 20.055], [4.902, 2.419, 21.769], [3.783, 4.412, 18.957], [3.383, 9.114, 16.91], [8.045, 5.066, 17.914], [8.45, 9.045, 19.351], [2.183, 2.411, 21.954], [2.409, 0.291, 17.633], [1.068, 7.663, 22.23], [8.904, 9.417, 23.332], [5.147, 9.961, 16.016], [7.428, 5.918, 21.953], [9.685, 4.52, 13.0], [6.252, 0.557, 20.165], [7.759, 7.667, 23.767], [6.313, 4.168, 22.251], [10.154, 9.417, 21.745], [5.072, 2.297, 18.704], [3.508, 10.59, 19.334], [1.375, 5.658, 18.487], [3.807, 10.017, 14.403], [5.338, 1.85, 13.372], [9.716, 7.657, 15.913], [8.771, 4.098, 19.523], [6.252, 6.929, 13.871], [3.785, 7.507, 19.139], [6.58, 0.856, 15.994], [9.638, 2.397, 12.937], [4.373, 6.721, 14.996], [3.612, 5.01, 14.042], [3.194, 1.589, 14.212], [2.641, 8.142, 14.837], [8.576, 1.491, 16.764], [7.038, 0.526, 13.965], [8.232, 0.668, 12.292], [6.174, 9.212, 17.825], [8.675, 9.602, 16.814], [1.309, 0.788, 15.947], [10.465, 3.008, 17.538], [2.528, 2.323, 18.107]]}, "run_times": ["melt and quench of 2 cells with the learned potential PET-MAD, 64 runs (164 atoms): 2,525 to 8,018 s each on 4 vCPUs (AMD EPYC, Intel Xeon).", "r²SCAN relaxation in VASP, 128 runs (164 atoms): 1,011 to 12,956 s each on 16 vCPUs (AMD EPYC, Intel Xeon).", "HSE06 single point in VASP, 4 runs (164 atoms): 1,352 to 2,880 s each on 16 vCPUs (AMD EPYC)."]}